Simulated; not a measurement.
{"formula": "Hf3RhIr2Al3", "space_group": "P-62m", "property": "electric field gradients and quadrupole couplings", "method": {"name": "r²SCAN", "program": "dft", "known_error": "These runs use's own PAW data, which differ from the ground state's."}, "notes": ["The gradients are for atoms at rest. Vzz is the tensor's principal value of largest size. A coupling is the size of eQVzz/h, for the isotope's tabulated quadrupole moment Q (Stone, IAEA, INDC(NDS)-0833, 2021).", "Spin–orbit coupling is left out, which can move the gradients at and beside Hf and Ir. In our tests it moved some heavy elements' by next to nothing, and Bi's in Bi₂Se₃ by over half."], "caution": "Some of these results are doubtful; see the notes after them.", "values": {"sites": {"Hf": {"Vzz_1e21_V_per_m2": 15.1, "asymmetry": 0.03, "isotope": "177Hf", "quadrupole_coupling_size_MHz": 1234, "highest_NQR_line_MHz": 264}, "Rh": {"Vzz_1e21_V_per_m2": 9.54, "asymmetry": 0.0}, "Ir": {"Vzz_1e21_V_per_m2": 42.5, "asymmetry": 0.0, "Vzz_axis": "along c", "isotope": "191Ir", "quadrupole_coupling_size_MHz": 839, "highest_NQR_line_MHz": 420}, "Al": {"Vzz_1e21_V_per_m2": 0.99, "asymmetry": 0.25, "isotope": "27Al", "quadrupole_coupling_size_MHz": 3.52, "highest_NQR_line_MHz": 1.04}}}, "structure": {"cell": {"a": 7.197, "c": 3.391}, "sites": [["Hf", "3f", 0.4033, 0, 0], ["Rh", "1a", 0, 0, 0], ["Ir", "2d", "1/3", "2/3", 0.5], ["Al", "3g", 0.7404, 0, 0.5]], "relaxed_in": "r²SCAN", "starting_structure": "a calculated one from the Open Quantum Materials Database"}, "ground_state": {"method": "r²SCAN", "program": "dft", "energy_above_hull_meV_per_atom": 1, "magnetic_order": "none"}, "notes_on_the_results": {"notes": ["By Löwdin's projections in the DFT code, Ir's d orbitals hold 8.00 electrons, and dxy + dx²−y² − (dxz + dyz)/2 − dz² is +0.01, with z along the axis of Vzz. These counts move charge from anions to cations, so they compare only between sites with like neighbours, and to about 0.03 electron. A positive imbalance makes Vzz more positive, but uneven p orbitals, which aren't counted, often outweigh it.", "The gradient at Ir is less sure than the known error says.", "At Hf, Rh and Al, a coarser mesh of k-points may change the gradient by up to a quarter, or by 0.04 × 10²¹ V/m² where it is small."]}, "run_times": {"this_property": ["r²SCAN single point with electric field gradients (9 atoms, 3,456 k-points): 2.3 min on 4 vCPUs (Intel Xeon).", "r²SCAN single point with electric field gradients on a coarser k-mesh as a check (9 atoms, 1,539 k-points): 50 s on 4 vCPUs (Intel Xeon).", "r²SCAN single point (9 atoms, 686 k-points): 35 s on 4 vCPUs (AMD EPYC).", "Together these used 15 vCPU-minutes."]}}